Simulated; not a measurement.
{"formula": "Cs2SeBr2F4", "space_group": "I4/mmm", "property": "band gap", "method": {"name": "HSE06, without phonons or spin–orbit coupling, but for the values that name the coupling", "program": "dft", "known_error": "In our tests on 150 semiconductors to which it gave 1 to 4 eV, HSE06 missed the measured gap by 0.3 eV on average, and was up to about 1 eV too narrow in ionic ones."}, "notes": ["Coordinates of k are in the reciprocal axes of the conventional cell."], "values": {"band_gap_eV": 2.27, "gap_type": "direct", "valence_top_at": "zone-boundary point k = (0.5, 0, 0.5)", "conduction_bottom_at": "zone-boundary point k = (0.5, 0, 0.5)", "least_direct_gap_eV": 2.27, "band_gap_with_spin_orbit_eV": 2.25}, "structure": {"cell": {"a": 7.13, "c": 8.501}, "sites": [["Cs", "4d", 0, 0.5, 0.25], ["Se", "2a", 0, 0, 0], ["Br", "4e", 0, 0, 0.3068], ["F", "8h", 0.1921, 0.1921, 0]], "relaxed_in": "r²SCAN+rVV10", "starting_structure": "a calculated one from the Alexandria database"}, "ground_state": {"method": "r²SCAN+rVV10", "program": "dft", "energy_above_hull_meV_per_atom": 46, "band_gap_eV": 1.83, "magnetic_order": "none"}, "notes_on_the_results": {"notes": ["The gap with spin–orbit coupling is HSE06's, less the 0.02 eV that the coupling takes from the gap in r²SCAN on this structure."]}, "run_times": {"this_property": ["HSE06 single point with band energies (9 atoms, 75 k-points, bands at 2 k-points): 10 s on 16 vCPUs (Intel Xeon).", "r²SCAN single point, 2 runs (9 atoms): 9 s (75 k-points) and 11 s (192 k-points) on 4 vCPUs (Intel Xeon).", "r²SCAN single point with band energies, 2 runs (9 atoms, 75 k-points): 8 s (bands at 5 k-points) and 18 s (bands at 37 k-points) on 4 vCPUs (Intel Xeon).", "r²SCAN+SOC single point with band energies (9 atoms, 75 k-points, with a search for the band edges over many further k-points): 13 min on 16 vCPUs (Intel Xeon).", "Together these used 3.7 vCPU-hours.", "Of these, the runs added for a study of the band edges with spin–orbit coupling (methods run: r²SCAN, r²SCAN+SOC) used 3.6 vCPU-hours.", "A calculation may also rest on runs that weren't added for it."]}}